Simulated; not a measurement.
{"formula": "Tm4O4(BO3)Cl", "space_group": "P2_1/c", "property": "point defect", "of": {"defect": "B vacancy"}, "method": {"name": "r²SCAN supercell at one k-point, searched from several starting structures in PBEsol, corrected for its size, and set against HSE06's band edges", "program": "VASP 6.6.1, with our DFT code for the band edges and the permittivity, and pydefect 0.10.1 for the correction"}, "notes": ["Charges from +3 to −3 were calculated, in a supercell of 104 atoms whose images lie 11.5 Å apart. There, at one mean-value k-point, away from Γ, VASP relaxed 43 defect structures with PBEsol, and then, with r²SCAN, the best at each charge that the defect held. A relaxation stops, often at its first step in the second functional, once it is predicted to gain under 4 meV more in the first or 8 meV in the second, and that gain is counted. One that runs out of steps may have up to 50 meV left. The size correction (after Kumagai and Oba) uses a static permittivity of 9.2 to 12.7 by axis.", "Aligned by the mean electrostatic potential, HSE06's valence-band top lies 0.73 eV below r²SCAN's, and its conduction-band bottom 0.27 eV above r²SCAN's, whose gap is 5.53 eV with the supercell's settings. The 4f electrons of Tm are held in the core, so any band edge, level or trapping that they would bring is left out. Unless it is said below, a deep level stays put while those edges move, so its depth changes by that edge's shift.", "At a charge of −1 or above, the vacancy's holes can bond the anions around it in many ways. So further starting structures brought those anions together, or moved one towards the empty site. The most promising new structures, if any, were also relaxed in r²SCAN, and count where it finds them clearly lower. A still lower one isn't ruled out.", "The remaining notes are on the crystal's structure and ground state.", "Tm is calculated as trivalent, with its 4f electrons held in the core, so their moment and levels are left out. Its PAW file is pslibrary's, regenerated with an added f projector that was set by agreement with VASP.", "Tm's empty 4f level may really lie below the conduction band, and narrow the gap.", "The gap in r²SCAN is usually too narrow, unless a real 4f level lies inside it."], "caution": "Some of these results are doubtful; see the notes after them.", "values": {"host_band_gap_eV": 6.53, "stable_charges": [2, 1, 0, -1, -3], "transition_levels": [{"charges": "+2/+1", "above_valence_band_eV": 0.53, "below_conduction_band_eV": 6.0}, {"charges": "+1/0", "above_valence_band_eV": 1.43, "below_conduction_band_eV": 5.1}, {"charges": "0/-1", "above_valence_band_eV": 2.02, "below_conduction_band_eV": 4.51}, {"charges": "-1/-3", "above_valence_band_eV": 2.95, "below_conduction_band_eV": 3.58}], "formation_energy_with_fermi_level_at_valence_band_top_eV": {"+2": 1.64, "+1": 2.17, "0": 3.6, "-1": 5.63, "-2": 8.98, "-3": 11.52}, "formation_energy_with_fermi_level_in_mid_gap_eV": 1.72, "growth_for_these_energies": {"favours_the_defect": "most", "chemical_potentials_from_elements_at_0_K_eV": {"B": -5.09}, "in_equilibrium_with": ["Cl₂ gas at 1000 K and 1 bar", "solid Tm₂O₃ from the Materials Project", "solid TmBO₃ (structure by analogy)", "solid TmOCl from the Materials Project"]}, "opposite_growth": {"chemical_potentials_from_elements_at_0_K_eV": {"B": -0.1}, "in_equilibrium_with": ["solid Tm₂O₃ from the Materials Project", "solid TmBO₃ (structure by analogy)", "solid B₆O from the Materials Project"], "adds_to_formation_energy_eV": 4.99}, "unpaired_electrons": {"+2": 1, "+1": 0, "0": 1, "-1": 0, "-3": 0}, "capture_of_a_carrier": {"charge_before": -2, "captures": "hole", "zero_phonon_line_eV": 3.35, "relaxation_energy_eV": 2.61, "mean_phonon_energy_meV": 14, "huang_rhys_factor": 191.0, "classical_barrier_to_nonradiative_capture_eV": 0.05, "emission_peak_if_radiative_eV": null, "emission_width_at_300_K_eV": null}}, "structure": {"cell": {"a": 8.403, "b": 7.875, "c": 11.953, "beta": 118.92}, "sites": [["Tm", "4e", 0.0677, 0.1403, 0.4184], ["Tm", "4e", 0.0722, 0.6169, 0.4067], ["Tm", "4e", 0.295, 0.1239, 0.7768], ["Tm", "4e", 0.3178, 0.6147, 0.7778], ["B", "4e", 0.3701, 0.1317, 0.0859], ["O", "4e", 0.04, 0.1226, 0.5971], ["O", "4e", 0.0765, 0.6205, 0.5928], ["O", "4e", 0.1809, 0.1176, 0.2825], ["O", "4e", 0.1874, 0.6374, 0.2716], ["O", "4e", 0.2705, 0.1091, 0.9559], ["O", "4e", 0.3869, 0.2072, 0.6334], ["O", "4e", 0.4415, 0.5022, 0.6674], ["Cl", "4e", 0.3802, 0.6552, 0.0293]], "relaxed_in": "r²SCAN", "starting_structure": "a calculated one from the Materials Project"}, "ground_state": {"method": "r²SCAN", "program": "our DFT code", "energy_above_hull_meV_per_atom": 2, "magnetic_order_without_4f_moments": "none"}, "notes_on_the_results": {"notes": ["The level (−1/−3) takes more than one electron at once (negative U), and there the charge −2 lies 0.40 eV higher.", "At a charge of −3, its 3 nearest O (at first 1.37 Å away) move about 0.35 Å outwards. At a charge of −1, its 3 nearest O (at first 1.37 Å away) move by up to 0.3 Å outwards and 0.1 Å inwards, and two O have formed a bond of 1.45 Å. At a charge of 0, with one unpaired electron and 88% of the atoms' spin on two O, its 3 nearest O (at first 1.37 Å away) move by up to 0.3 Å outwards and 0.1 Å inwards, and two O have formed a bond of 1.32 Å. At a charge of +1, its 3 nearest O (at first 1.37 Å away) move by 0.1 to 0.9 Å inwards, and 3 atoms have between them formed 2 O–O bonds of 1.42 to 1.47 Å. At a charge of +2, with one unpaired electron and 76% of the atoms' spin on three O, one O atom nearby moves 1.1 Å, into the empty site, and then has 2 O at 1.36 Å.", "The competing phases have Tm only as trivalent, so a real phase with another valence could raise the defect's least cost. These energies put the crystal 2 meV per atom above its competing phases of other formulas, which is within the functional's error, so it is taken as level with them, which narrows the chemical potentials' range or fixes them.", "At a charge of −2 the defect can capture a hole from the valence-band top, which frees 3.35 eV. The atoms then move, by 8.1 amu^½ Å in mass-weighted distance, and give 2.61 eV to phonons, so the emission peaks at 0.74 eV. Of that relaxation, 0.28 eV is the correction for the cell's size, mostly for the ions' polarisation beyond it. The motion and its forces are only those within the cell. By the forces that set off that motion, the phonons' mean energy is 14 meV, and so the Huang–Rhys factor is 191. That makes the band 0.44 eV wide at half its height in the cold, and 0.87 eV at 300 K. The two states' parabolas cross 0.05 eV up, which is the classical barrier to capture without light. Any error in HSE06's gap passes into these energies. This capture is at the level (−1/−2), 3.35 eV above the valence-band top and 3.18 eV below the conduction-band bottom. That isn't among the levels above, since the state at a charge of −2 misses being stable by 0.40 eV where it comes nearest. In that state, with one unpaired electron and 85% of the atoms' spin on two O, its 3 nearest O (at first 1.37 Å away) move by 0.1 to 0.4 Å outwards. Stiff modes rule the phonons' mean energy, so the Huang–Rhys factor is a lower bound. By these energies so much of what the capture frees goes to phonons that it would hardly give light, so its peak and width are only for information. The hole is taken from its band's edge, though by this method it first traps itself in this crystal, by 0.88 eV, which would lower the zero-phonon line by as much. In our tests in GaN, this method's emission peaks were 0.15 to 0.9 eV too low.", "With the Fermi level at the valence-band top, the formation energy is 3.07 eV at a charge of +3. By these runs that charge is never stable, and in a larger cell the defect may not keep it.", "Cl₂ and O₂ are taken as no richer than at 1000 K and 1 bar, and all else is at 0 K. With the Fermi level less than 2.69 eV below the conduction-band bottom its energy is below zero, so it would form until it had pushed the Fermi level back.", "The level (+2/+1) lies inside r²SCAN's own valence band, and would leave the gap if it moved with that edge to HSE06's. By this method, the last hole at a charge of +2 is bound hardly more deeply, if at all, than one that traps itself in the perfect crystal, which gains 0.88 eV with its self-interaction avoided. So it may belong or pass to the host, and that charge may not be stable. Only the nearest neighbours are listed, so longer bonds may be left out. HSE06 often makes so wide a gap too narrow, by a few tenths of an eV or, in the widest, by over 2 eV, so levels may lie further from one edge or both than is given, and one just inside the true gap may be missed. The edges' error also passes into the formation energies of charged states, and of those with a shallow or localised carrier."], "on_the_method": {"known_error": "This sort of defect wasn't checked systematically, but donors' levels deeper than 0.1 eV were 0.4 eV from measured ones on average, and anion vacancies' 0.6 eV; formation energies were 0.5 eV off for Schottky and Frenkel pairs, nearly all in halides, and a like calculation of neutral oxygen vacancies was 0.8 eV off."}}, "run_times": {"this_property": ["Our DFT code, r²SCAN single point (52 atoms, 18 k-points): 16 s on 16 vCPUs (AMD EPYC).", "Our DFT code, HSE06 single point with band energies (52 atoms, 12 k-points, bands at 1 k-point): 3.5 min on 32 vCPUs (AMD EPYC).", "Our DFT code, r²SCAN single point with band energies (52 atoms, 30 k-points, bands at 4 k-points): 17 s on 16 vCPUs (AMD EPYC).", "Our DFT code, r²SCAN DFPT Γ-point phonons, permittivity and Born charges with their ground state (52 atoms, 18 k-points, 32-point k-mesh for the field's response in a reduced basis): 62 min on 16 vCPUs (AMD EPYC).", "pydefect, finite-size charge corrections, 47 runs: 2 to 4 s each on 4 vCPUs, summing to 1.9 min.", "Its runs, timed or not, include those on the perfect crystal, and any on an element, but not those behind its hull of competing phases."]}}